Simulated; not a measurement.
{"formula": "C6H13Cl2Fe2NO11", "space_group": "Cc", "property": "Bader charges", "method": {"name": "r²SCAN+U+rVV10 (U = 2.5 eV on Fe), with Bader's analysis of the density", "program": "our DFT code", "known_error": "In our tests on over 100 crystals, our DFT code's and VASP's mean charges of an element differed by 0.01 e in the median, and by about 0.3 e at most, in perchlorates, where our DFT code's match a calculation with all the electrons."}, "notes": ["Sites are numbered by element in the order of the structure's list, and are given only where an element's atoms differ by 0.05 e or more.", "A Bader charge is not an oxidation state: in a salt it's usually smaller, and in an alloy it also counts how the atoms share the space.", "Our own script averages the atoms' charges, and gives any maximum of the density on a bond between two like atoms of a non-metal or metalloid to those atoms.", "The remaining notes are on the crystal's structure and ground state.", "In our tests on oxides, the gap in r²SCAN with a U missed measured ones by 0.5 eV on average, and was about as often too wide as too narrow.", "r²SCAN+U+rVV10 can choose the wrong magnetic order, or give one to a crystal that really has none."], "structure": {"cell": {"a": 9.024, "b": 14.482, "c": 12.971, "beta": 113}, "sites": [["N", "4a", 0.0027, 0.1112, 0.0004], ["H", "4a", 0.0353, 0.2426, 0.9464], ["H", "4a", -0.0108, 0.0725, 0.9306], ["H", "4a", 0.072, 0.0583, 0.3749], ["H", "4a", 0.1231, 0.1113, 0.0513], ["H", "4a", 0.161, 0.4273, 0.5591], ["H", "4a", 0.1924, 0.323, 0.4045], ["H", "4a", 0.2424, 0.2194, 0.3548], ["H", "4a", 0.2796, 0.3262, 0.3034], ["H", "4a", 0.3285, 0.5516, 0.5856], ["H", "4a", 0.389, 0.4217, 0.8404], ["H", "4a", 0.4469, 0.2588, 0.5464], ["H", "4a", 0.4403, 0.4223, 0.5416], ["H", "4a", 0.3909, 0.4873, 0.6931], ["Fe", "4a", 0.0325, 0.2988, 0.6205], ["Fe", "4a", 0.4083, 0.0395, 0.8999], ["C", "4a", 0.0589, 0.4296, 0.7912], ["C", "4a", 0.1655, 0.1677, 0.7912], ["C", "4a", 0.2804, 0.2906, 0.3778], ["C", "4a", 0.2905, 0.1833, 0.7399], ["C", "4a", 0.3783, 0.0847, 0.2238], ["C", "4a", 0.4462, 0.2916, 0.4706], ["O", "4a", 0.0374, 0.2124, 0.7512], ["O", "4a", 0.0615, 0.3902, 0.5222], ["O", "4a", 0.098, 0.4788, 0.8774], ["O", "4a", 0.1526, 0.3908, 0.755], ["O", "4a", 0.202, 0.1101, 0.8698], ["O", "4a", 0.255, 0.2424, 0.6627], ["O", "4a", 0.2837, 0.0419, 0.2553], ["O", "4a", 0.3356, 0.4881, 0.6107], ["O", "4a", 0.3401, 0.1392, 0.1416], ["O", "4a", 0.4153, 0.1359, 0.7794], ["O", "4a", 0.4649, 0.4668, 0.8345], ["Cl", "4a", 0.344, 0.065, 0.5079], ["Cl", "4a", 0.3815, 0.307, 0.9923]], "relaxed_in": "r²SCAN+U+rVV10 (U = 2.5 eV on Fe)", "starting_structure": "a measured one from the Crystallography Open Database"}, "values": {"mean_charges_e": {"N": -1.15, "H": 0.37, "Fe": 1.92, "C": 1.21, "O": -1.23, "Cl": -0.65}, "charges_of_unlike_sites_e": {"H1": 0.06, "H2": 0.5, "H3": 0.61, "H4": 0.49, "H5": 0.65, "H6": 0.05, "H7": 0.03, "H8": 0.02, "H9": 0.61, "H10": 0.62, "H11": 0.07, "H12": 0.51, "H13": 0.65, "C1": 1.76, "C2": 1.74, "C3": -0.01, "C4": 1.76, "C5": 1.75, "C6": 0.29}, "mean_basin_volumes_Å3": {"N": 13.4, "H": 4.0, "Fe": 8.1, "C": 6.5, "O": 16.3, "Cl": 33.3}}, "ground_state": {"method": "r²SCAN+U+rVV10", "program": "our DFT code", "energy_above_hull_meV_per_atom": 101, "magnetic_order": "ferrimagnetic"}, "notes_on_the_results": {"notes": ["The basins leave out 6% of the cell, where the density is under 0.001 electrons per bohr³.", "The remaining notes are on the crystal's structure and ground state.", "Its opposed Fe moments are equal, as in an antiferromagnet, and it counts as ferrimagnetic only because no symmetry relates their sites."]}, "run_times": {"this_property": ["Our DFT code, r²SCAN+U+rVV10 single point with Bader charges (70 atoms, 63 k-points, spin-polarised): 3.4 min on 16 vCPUs (AMD EPYC)."]}}